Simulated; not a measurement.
{"formula": "FePd8Au3", "space_group": "P-1", "property": "electric field gradients and quadrupole couplings", "method": {"name": "r²SCAN", "program": "our DFT code", "known_error": "These runs use our DFT code's usual PAW data, as the ground state did."}, "notes": ["The gradients are for atoms at rest. Vzz is the tensor's principal value of largest size. A coupling is the size of eQVzz/h, for the isotope's tabulated quadrupole moment Q (Stone, IAEA, INDC(NDS)-0833, 2021). A site's number counts its element's sites in the structure's order.", "Spin–orbit coupling is left out, which can move the gradients at and beside Au. In our tests it moved some heavy elements' by next to nothing, and Bi's in Bi₂Se₃ by over half.", "The gradients are those of the magnetic state, whose order, uneven filling of the orbitals or slight distortion can give a site a gradient or an asymmetry that the structure's symmetry forbids. Where it makes a site's atoms differ, the largest is given. An NQR line leaves out the hyperfine field of that order, which would split it.", "The remaining notes are on the crystal's structure and ground state.", "r²SCAN puts the magnetic metals Cr, Fe and Co too low in energy beside many of their compounds, so one that has been made can seem unstable, most of all where that element is among its competing phases.", "r²SCAN can give a metal moments that are too large, or that the real one lacks, and can choose the wrong order."], "caution": "Some of these results are doubtful; see the notes after them.", "structure": {"cell": {"a": 4.824, "b": 4.837, "c": 8.362, "alpha": 90, "beta": 106.43, "gamma": 99}, "sites": [["Fe", "1a", 0, 0, 0], ["Pd", "2i", 0.0043, 0.0012, 0.6754], ["Pd", "2i", 0.0042, 0.4962, 0.8397], ["Pd", "2i", 0.4958, 0.7556, 0.0808], ["Pd", "2i", 0.4993, 0.7529, 0.4155], ["Au", "1g", 0, 0.5, 0.5], ["Au", "2i", 0.4909, 0.2503, 0.2457]], "relaxed_in": "r²SCAN", "starting_structure": "a calculated one from the Alexandria database"}, "values": {"sites": {"Fe": {"Vzz_1e21_V_per_m2": 1.0, "asymmetry": 0.46}, "Pd1": {"Vzz_1e21_V_per_m2": 3.43, "asymmetry": 0.4, "isotope": "105Pd", "quadrupole_coupling_size_MHz": 54.7, "highest_NQR_line_MHz": 15.9}, "Pd2": {"Vzz_1e21_V_per_m2": 2.35, "asymmetry": 0.29, "isotope": "105Pd", "quadrupole_coupling_size_MHz": 37.5, "highest_NQR_line_MHz": 11.1}, "Pd3": {"Vzz_1e21_V_per_m2": 2.85, "asymmetry": 0.37, "isotope": "105Pd", "quadrupole_coupling_size_MHz": 45.4, "highest_NQR_line_MHz": 13.3}, "Pd4": {"Vzz_1e21_V_per_m2": 0.49, "asymmetry": 0.8, "isotope": "105Pd", "quadrupole_coupling_size_MHz": 7.82, "highest_NQR_line_MHz": 2.14}, "Au1": {"Vzz_1e21_V_per_m2": 1.79, "asymmetry": 0.18, "Vzz_axis": "at 80° to its shortest bond (to Pd)", "isotope": "197Au", "quadrupole_coupling_size_MHz": 23.7, "highest_NQR_line_MHz": 11.9}, "Au2": {"Vzz_1e21_V_per_m2": 5.09, "asymmetry": 0.27, "Vzz_axis": "along its bonds to Au and Fe", "isotope": "197Au", "quadrupole_coupling_size_MHz": 67.4, "highest_NQR_line_MHz": 34.1}}}, "ground_state": {"method": "r²SCAN", "program": "our DFT code", "energy_above_hull_meV_per_atom": 21, "magnetic_order": "ferromagnetic"}, "notes_on_the_results": {"notes": ["At Au1, a coarser mesh of k-points changes the gradient by 8%.", "By Löwdin's projections in our DFT code, Au1's d orbitals hold 9.72 electrons, and dxy + dx²−y² − (dxz + dyz)/2 − dz² is −0.01, with z along the axis of Vzz; Au2's d orbitals hold 9.69 electrons, and dxy + dx²−y² − (dxz + dyz)/2 − dz² is +0.01, with z along the axis of Vzz. These counts move charge from anions to cations, so they compare only between sites with like neighbours, and to about 0.03 electron. A positive imbalance makes Vzz more positive, but uneven p orbitals, which aren't counted, often outweigh it.", "The gradient at Pd1, Pd2, Pd3 and Pd4 is what is left of large parts that cancel. In our repeats of gradients over 0.3 × 10²¹ V/m² that passed our other checks, our DFT code's and VASP's sizes differed by over a quarter at 3 of 36 sites of Pd.", "The gradient at Au1 and Au2 is less sure than the known error says. Those of linear gold(I) were 11 to 38% too small, and those of square-planar gold(III) up to 1.9 mm/s off, most of all where the measured one is near zero.", "At Fe, Pd1, Pd2, Pd3 and Pd4, a coarser mesh of k-points may change the gradient by up to a quarter, or by 0.04 × 10²¹ V/m² where it is small.", "Where the asymmetry is near 1, Vzz's sign and axis say little."]}, "run_times": {"this_property": ["Our DFT code, r²SCAN single point with electric field gradients (12 atoms, 1,040 k-points, spin-polarised): 4.5 min on 16 vCPUs (Intel Xeon).", "Our DFT code, r²SCAN single point with electric field gradients on a coarser k-mesh as a check (12 atoms, 480 k-points, spin-polarised): 60 s on 16 vCPUs (Intel Xeon).", "Our DFT code, r²SCAN single point (12 atoms, 560 k-points, spin-polarised): 2.6 min on 16 vCPUs (AMD EPYC).", "Together these used 2.2 vCPU-hours."]}}